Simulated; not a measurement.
{"property": "migration barrier of a dopant or an impurity", "host": "ZrO2", "host_structure": "monoclinic", "guest": "Au", "defect": "interstitial Au", "charge": 3, "unpaired_electrons": 0, "choice_of_charge": "A rough first look in r²SCAN tried the charges +3, +1 and −1. This one was taken as the lowest of those over part of the gap. It needn't be the stable one at a given Fermi level.", "definition": "The highest point of the lowest path that was found on which the guest can travel without end in at least one direction, counted from the defect's lowest form (a form is a relaxed local minimum), at a fixed charge and spin. As for diffusion in equilibrium, the path needn't pass through that form, though a guest that starts there has to get out of it first. The guest may take a host atom's site while that atom stays beside it (within 3.3 Å for the lowest form, unless the path has a lower one, and about 4.7 Å on the way, or 0.3 Å more in the larger cell). It leaves out the energy to form the defect, and any trapping at others.", "method": "Plane-wave PAW DFT in our DFT code, on the host's r²SCAN lattice, with the supercell fixed and all atoms free. Forms were relaxed from many starts and joined by climbing-image elastic bands, in r²SCAN at 420 eV, in 96 sites with one mean-value k-point. The search then went on from its low forms and hops in 240 sites with the Γ point. In all it took 174 relaxations and 160 bands in r²SCAN. r²SCAN's barrier is from single points on the deciding structures, at 520 eV with one mean-value k-point. HSE06's adds to each of those the change from r²SCAN to HSE06 in the 96-site cell, where both relaxed the forms and the bands. HSE06 had no search of its own. The barrier has no spin polarisation. Single points at 420 eV, with the searches' k-points, then tested the lowest form and the highest saddle against r²SCAN's triplet and, if that lay under 2.5 eV above, against a start with opposite spins. Warnings about magnetism can come from those. A charged cell has a uniform background, and no correction, which would nearly cancel in a barrier. There is no zero-point, thermal, spin–orbit or added dispersion term.", "known_errors": "Against measured barriers of interstitials, r²SCAN missed 13 in covalent semiconductors, mostly silicon, by 0.11 eV on average (at worst 0.75 too low); 5 of H, Li and He in TiO₂, SnO₂ and In₂O₃ by 0.42 eV on average (at worst 1.15 too low); and 10 loosely measured ones, most in nitrides, by 0.43 eV on average (at worst 1.15 too low). HSE06 did about as well. None was of a halogen or in HfO₂, ZrO₂ or Al₂O₃, and a measured barrier can include trapping or be along a harder direction. The search can miss a lower form or path. A second one, with other random starts and twice the effort, moved 3 of 97 barriers by over 0.1 eV. VASP, on the same structures, came within 0.02 eV of 18 r²SCAN barriers of closed-shell defects in hosts with a gap, on average, and 0.11 at worst.", "migration_barrier_eV": {"r2SCAN": 3.72, "HSE06": 3.52}, "r2SCAN_barrier_is_for_travel": "within the (1 0 0) plane", "directions": {"about": "These are r²SCAN's as relaxed, and those by extent count from form A. Directions and planes are in the conventional cell, and stand for their equivalents, which together may span more dimensions than one path does. All but the lowest had a lighter search, and so are upper bounds.", "r2SCAN_barriers_by_extent_of_travel_eV": {"within the (1 0 0) plane": 3.73, "in all three dimensions": 3.82}}, "path": {"about": "Structures and energies here are r²SCAN's as relaxed, before the final single points, and energies count from form A. A letter stands for all of a form's copies by symmetry, and a hop may be taken either way. Up to five of the lowest forms are listed, with those on the path. Other atoms than those named may lie well off their sites.", "forms": {"A": {"r2SCAN_energy_eV": 0.0, "is": "Au between the sites. Nearest to the guest are 4 O at 1.98 Å."}, "B": {"r2SCAN_energy_eV": 1.74, "is": "Au between the sites. Nearest to the guest are 4 O at 1.93 to 2.06 Å."}, "C": {"r2SCAN_energy_eV": 1.75, "is": "Au between the sites. Nearest to the guest are 4 O at 1.96 to 2.08 Å."}, "D": {"r2SCAN_energy_eV": 1.96, "is": "Au between the sites. Nearest to the guest are 4 O at 1.94 to 2.08 Å and 1 O at 2.34 Å."}, "E": {"r2SCAN_energy_eV": 2.13, "is": "Au between the sites, with a displaced Zr atom 2.6 Å from it. Nearest to the guest are 4 O at 1.94 to 2.05 Å."}, "F": {"r2SCAN_energy_eV": 2.99, "is": "Au between the sites. Nearest to the guest are 4 O at 1.93 to 2.01 Å."}}, "hops": [{"hop": 1, "between": ["A", "C"], "largest_moves": "Au by 1.2 Å", "r2SCAN_energies_along_it_eV": [0.0, 0.9, 2.02, 1.87, 1.75]}, {"hop": 2, "between": ["F", "C"], "largest_moves": "Au by 1.0 Å", "r2SCAN_energies_along_it_eV": [2.99, 3.25, 2.69, 2.02, 1.75]}, {"hop": 3, "between": ["F", "B"], "largest_moves": "Zr by 1.0 Å and Au by 0.5 Å", "r2SCAN_energies_along_it_eV": [2.99, 3.01, 2.6, 1.95, 1.74]}, {"hop": 4, "between": ["E", "B"], "largest_moves": "Au by 2.0 Å", "r2SCAN_energies_along_it_eV": [2.13, 2.56, 3.24, 3.11, 2.53, 2.07, 1.74]}, {"hop": 5, "between": ["D", "E"], "largest_moves": "Zr by 1.9 Å and Au by 1.5 Å", "r2SCAN_energies_along_it_eV": [1.96, 2.24, 3.05, 3.55, 3.73, 3.29, 2.74, 2.13], "is_the_highest": true}, {"hop": 6, "between": ["A", "D"], "largest_moves": "Au by 1.1 Å", "r2SCAN_energies_along_it_eV": [0.0, 0.29, 1.54, 2.04, 1.96]}], "a_sequence_of_hops_that_repeats": [1, 2, 3, 4, 5, 6], "at_the_highest_saddle": "Nearest to the guest are 4 O at 1.97 to 2.12 Å."}, "r2SCAN_as_relaxed_by_sites_in_the_supercell_eV": {"96": 3.9, "240": 3.73, "96, for the larger cell's form and saddle": 3.9}, "structures": {"about": "The cells are the host's r²SCAN ones. The atoms are those within 4.5 Å of the guest, in Å from it, as r²SCAN relaxed them. The saddle needn't lie beside the lowest form.", "space_group": "P2_1/c (14)", "conventional_cell_ang": [[5.154, 0.0, 0.0], [0.0, 5.226, 0.0], [-0.872, 0.0, 5.259]], "supercell_ang": [[-3.41, 10.451, -10.518], [3.41, 10.451, 10.518], [14.59, 0.0, 5.259]], "lowest_form": ["Au 0.00 0.00 0.00", "O 0.07 0.90 -1.76", "O -0.07 -0.90 1.76", "O -0.51 1.71 0.86", "O 0.51 -1.71 -0.86", "Zr 2.03 -0.21 -1.73", "Zr -2.03 0.21 1.73", "O -2.42 -1.27 0.18", "O 2.42 1.28 -0.18", "Zr -1.33 2.53 -1.11", "Zr 1.33 -2.53 1.11", "O -2.84 1.28 -0.05", "O 2.84 -1.28 0.05", "Zr -1.32 -2.89 -1.11", "Zr 1.32 2.89 1.11", "O -1.87 -1.33 -2.46", "O 1.87 1.33 2.46", "O -0.46 -3.47 0.80", "O 0.46 3.47 -0.80", "O 1.00 -0.86 -3.44", "O -1.00 0.87 3.45", "O -2.31 1.35 -2.69", "O 2.31 -1.35 2.70", "Zr -3.51 -0.22 -1.50", "Zr 3.51 0.22 1.50", "Zr -0.80 0.18 -3.75", "Zr 0.80 -0.18 3.75", "O 2.86 1.33 -2.82", "O -2.86 -1.33 2.82"], "highest_saddle": ["Au 0.00 0.00 0.00", "O 0.60 -1.00 1.58", "O 1.46 -0.47 -1.25", "O -1.82 -0.35 0.84", "O -0.59 1.46 -1.42", "O -0.96 -1.01 -2.19", "O -1.24 2.07 1.01", "Zr -0.66 0.55 2.56", "Zr 0.47 -2.38 -1.26", "O 1.63 2.26 -0.03", "Zr -2.58 0.94 -0.73", "Zr 0.36 0.40 -3.15", "Zr 3.00 0.91 -0.82", "O 1.13 1.57 2.65", "Zr -0.10 3.43 -0.29", "O 1.63 -3.07 0.13", "O 3.47 -0.65 0.62", "O -1.23 -3.35 0.78", "O 2.05 1.53 -2.68", "Zr 2.41 -2.22 1.89", "Zr -2.73 -2.22 1.82", "O -2.16 -0.74 3.37", "O -0.92 -3.55 -1.96", "O 1.54 -1.10 -3.77", "O -4.08 -0.30 -1.14", "Zr 2.38 2.99 1.84", "O 0.22 -0.28 4.25", "O -3.04 1.52 -2.67", "O -3.61 2.40 -0.02", "O 0.68 4.14 1.52", "O -1.73 1.99 3.61"]}, "warnings_in_any_run_including_those_set_aside": {"cutoff_below_recommended": "The cutoff of 420 eV is below the recommended 500 eV.", "changed_orbitals": "An atom's p, d or f electrons moved to other orbitals or atoms between two SCF runs.", "neb_electronic_states": "The barrier may be based on energies from two different electronic states.", "barrier_in_doubt": "The path is highest at an end point, so it has no barrier, to the accuracy of force_tolerance.", "neb_end_point": "The last end point is at least 1.233 eV higher than another geometry on the same side of the energy maximum, so the barrier from this end point is underestimated.", "lost_moment": "An atom or the cell lost its initial magnetic moment."}, "run_times": ["a first look at one charge, with several r²SCAN relaxations side by side, in our DFT code (97 atoms): 465 s on 16 vCPUs (Intel Xeon).", "a stretch of the search, which is many r²SCAN relaxations and elastic bands, in our DFT code, 5 runs (97 to 241 atoms): 1,698 to 6,492 s each on 16 vCPUs (AMD EPYC).", "r²SCAN single point, in our DFT code, 2 runs (97 atoms): 20 to 26 s each on 16 vCPUs (AMD EPYC).", "r²SCAN single point, at the higher cutoff and on the finer mesh, in our DFT code, 4 runs (241 atoms): 83 to 104 s each on 16 vCPUs (AMD EPYC).", "relaxations in r²SCAN and then in HSE06, in our DFT code (97 atoms): 120 s on 16 vCPUs (AMD EPYC).", "elastic bands in r²SCAN and then in HSE06, with their ends' relaxations, in our DFT code, 3 runs (97 atoms): 747 to 844 s each on 16 vCPUs (AMD EPYC).", "HSE06 single point, in our DFT code (97 atoms): 76 s on 16 vCPUs (AMD EPYC).", "r²SCAN single points that test a closed shell against spin-polarised states, in our DFT code (241 atoms): 240 s on 16 vCPUs (AMD EPYC).", "r²SCAN and HSE06 single points that test a closed shell against spin-polarised states, in our DFT code, 2 runs (97 atoms): 241 to 261 s each on 16 vCPUs (AMD EPYC)."]}